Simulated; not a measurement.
{"material": "amorphous SiO₂/largely crystalline HfO₂ with an oxide layer of 75% Ti and 25% Sr", "family": "dipole layers between amorphous silica and largely crystalline hafnia", "design": {"dopant": "Ti", "codopant": "Sr", "share": 25}, "added_cations_1e14_per_cm2": {"Sr": 1.81, "Ti": 5.44}, "method": "Learned potentials made this structure. NEP89 quenched the two films, and PET-MAD relaxed them, and then, with every mass set to 25 u, melted the middle of the stack at 5000 K, held it at 3200 K for 4.5 ps, cooled it to 1400 K in 9 ps and then to 100 K, and relaxed it. r²SCAN at 500 eV (PAW, Γ point, dipole correction) then relaxed it for up to 12 steps, towards 0.12 eV/Å. Atoms tagged 0 stayed where the potentials put them, and those tagged 2 moved as one body. The undoped stacks' and crystalline oxides' values were calculated beforehand in the DFT code, with the same PAW files. A threshold shift is the vacuum step of a blank, which is the same stack with a layer of HfO₂, less this stack's.", "check_against_measurements": "This method missed its check: for six elements, differences between mean shifts were 0.32 V off, where 0.25 was allowed and predicting no change gives 0.44. That supports a large change's direction, and not its size. The other quantities are unchecked. Measured with Sr alone, in other stacks: the most negative of five caps of unknown dose (Kirsch et al., Applied Physics Letters, 2008), whose shifts were 0.25 to 0.6 V in size (Sivasubramani et al., VLSI Symposium 2007). Measured with Ti alone, in other stacks: about +0.25 V for 1 nm of its oxide (Maeng et al., Applied Physics Letters 96, 082905, 2010).", "limits": "There is no silicon channel, gate metal or fixed charge, and the layer was put at the interface by hand. The potentials have no explicit long-range electrostatics. PET-MAD's energies favour large dipoles more than r²SCAN's do, so it probably exaggerates differences between layers. The slab's free faces can set its gap. The melt's height is fixed by an assumed volume for each oxide, which the added thickness mostly repeats.", "note": "This is one small glass. Its step scatters from glass to glass by 0.6 to 1.2 V, depending on the layer, so only the mean of many is a prediction. A state's shares are as the DFT code divides it among the atoms, and another division would give other shares.", "zero_of_the_shifts": "The blank only adds HfO₂ to HfO₂, which should shift nothing, yet its vacuum step lies 0.26 ± 0.05 V from that of the stack with no layer, for an unknown cause. So the zero of these shifts is unsure by about that much, and those from the blank were mostly more negative than the measured ones.", "threshold_shift_of_all_cells_V": {"mean": -0.443, "standard_error": 0.079, "cells": 128, "mean_from_the_stack_with_no_layer": -0.178}, "r2SCAN": {"vacuum_step_hafnia_less_silica_eV": -0.534, "slab_gap_eV": 2.874, "highest_filled_state_shares": {"Si": 0.0, "O": 0.96, "Hf": 0.04, "Ti": 0.0, "Sr": 0.0}, "lowest_empty_state_shares": {"Si": 0.01, "O": 0.2, "Hf": 0.01, "Ti": 0.79, "Sr": 0.0}, "threshold_shift_V": -1.006, "largest_force_left_eV_per_angstrom": 0.115, "dopants": {"Sr": {"effective_coordination_number": 4.26, "oxygen_bond_angstrom": 2.503, "share_of_its_oxygens_on_Si": 0.6, "share_of_its_oxygens_on_Hf": 0.4}, "Ti": {"effective_coordination_number": 4.34, "oxygen_bond_angstrom": 1.868, "share_of_its_oxygens_on_Si": 0.38, "share_of_its_oxygens_on_Hf": 0.48}}, "Si_O_Si_bridges": 40, "oxygens_on_one_Si": 16, "O_O_bonds": 0}, "structure_from_the_learned_potentials": {"cell_angstrom": [10.5, 10.5, 30.0], "elements": "Si O Si O O O O Si Si Si O Si Si O O O O O Si O O O Si Si O O Si O O Si Si O Si O O O O O Si O O Si O O O O O Si Si O O O O Si Si O O O O O O Si Si O O O O Si O Si O O O Hf Hf O Hf Hf O Hf Hf O O O O O O O O O Hf Hf Hf O O O O O O O Hf Hf Hf Hf O O O O Hf O O O Hf O O Hf O O O O O Hf O O O O O Hf O O O O Hf O Hf Hf Hf Hf O O O O O Hf O O Ti O Ti Ti Ti O O Sr O O O O Sr O Ti O O O O Ti", "tags": "1111100100001101100111010101011000010011100001010010110000011100101110112221112112112111112221111212111212121111121222121121221211121111121112211111111111111111111111", "positions_angstrom": [[6.48, 6.909, 10.109], [2.834, 0.64, 16.958], [1.786, 4.394, 11.018], [6.25, 1.767, 13.102], [7.29, 0.456, 10.266], [4.228, 0.771, 6.41], [3.615, 0.023, 8.764], [10.072, 6.132, 10.464], [8.544, 1.323, 6.526], [1.654, 8.799, 7.03], [7.317, 7.693, 6.507], [6.32, 3.353, 6.562], [5.694, 8.85, 17.295], [7.436, 3.109, 10.321], [10.498, 6.438, 8.951], [6.968, 6.241, 11.49], [6.858, 7.414, 13.988], [3.289, 8.769, 6.861], [4.272, 9.977, 7.379], [6.608, 8.5, 10.347], [1.384, 1.787, 14.985], [9.74, 8.279, 13.516], [1.027, 1.058, 6.241], [5.998, 2.981, 9.642], [3.034, 5.487, 8.427], [5.035, 2.121, 10.626], [7.544, 6.204, 7.15], [9.298, 7.302, 11.172], [8.376, 9.32, 8.39], [5.066, 1.406, 12.129], [8.771, 3.336, 11.174], [3.107, 3.1, 7.536], [0.102, 6.146, 7.371], [7.594, 2.522, 5.977], [7.888, 10.376, 6.11], [9.364, 4.697, 10.576], [9.104, 5.886, 6.843], [1.35, 9.315, 8.572], [0.114, 0.779, 11.105], [9.821, 10.265, 10.148], [1.05, 5.853, 11.121], [2.081, 4.222, 8.071], [1.308, 1.248, 7.847], [0.946, 4.78, 7.064], [2.177, 1.953, 5.463], [3.627, 1.598, 12.885], [8.712, 1.345, 8.17], [6.721, 9.804, 11.266], [7.343, 9.203, 7.11], [6.665, 4.953, 6.569], [9.877, 2.185, 10.878], [1.139, 9.95, 5.983], [5.262, 10.255, 11.802], [4.107, 5.412, 9.651], [8.544, 0.18, 9.294], [5.803, 9.532, 7.502], [6.145, 2.661, 8.04], [0.892, 7.412, 6.722], [7.179, 6.339, 8.728], [4.274, 6.574, 13.761], [1.521, 3.744, 9.539], [1.35, 0.997, 16.392], [2.012, 0.276, 8.958], [4.918, 3.121, 5.725], [3.33, 4.983, 11.026], [10.025, 1.533, 5.881], [1.642, 0.706, 10.494], [9.236, 9.807, 13.344], [5.336, 4.443, 9.481], [3.613, 2.255, 6.236], [4.798, 6.847, 9.96], [10.4, 0.213, 12.609], [2.023, 9.746, 22.688], [9.029, 8.075, 23.818], [0.29, 5.638, 22.21], [8.918, 4.278, 18.234], [9.032, 2.748, 21.598], [0.125, 6.774, 14.844], [9.038, 4.649, 22.716], [0.276, 5.768, 18.137], [5.391, 8.024, 20.124], [7.28, 6.83, 23.946], [3.874, 6.406, 20.298], [7.352, 1.183, 21.396], [5.527, 1.683, 23.393], [0.708, 9.97, 16.272], [7.212, 9.119, 20.265], [1.996, 9.829, 18.901], [9.492, 7.797, 16.111], [5.498, 1.66, 19.679], [3.77, 0.347, 23.225], [7.271, 0.347, 23.237], [5.526, 8.083, 23.812], [0.208, 1.184, 21.418], [3.766, 1.232, 21.436], [7.129, 5.81, 16.275], [5.405, 9.895, 18.568], [3.782, 9.269, 24.528], [5.988, 7.447, 18.149], [9.03, 1.679, 23.408], [1.967, 7.963, 19.997], [0.299, 0.484, 19.52], [3.685, 0.517, 19.517], [3.79, 5.642, 22.208], [4.322, 5.898, 16.238], [2.029, 1.683, 23.39], [7.194, 6.425, 20.29], [2.018, 7.176, 22.012], [3.91, 5.705, 18.246], [3.783, 3.732, 21.146], [9.135, 9.843, 18.644], [5.574, 4.7, 18.599], [2.039, 2.759, 21.584], [5.54, 4.655, 22.705], [1.063, 7.607, 18.112], [0.269, 0.345, 23.236], [5.52, 7.175, 22.006], [3.779, 6.828, 23.949], [0.229, 9.09, 20.483], [0.275, 9.265, 24.537], [3.794, 9.208, 20.556], [7.238, 0.57, 19.421], [7.269, 9.268, 24.537], [0.227, 5.347, 16.186], [2.039, 4.653, 22.707], [0.28, 6.824, 23.955], [7.289, 3.715, 21.14], [7.295, 5.639, 22.208], [2.018, 1.737, 19.704], [8.496, 3.046, 15.719], [0.359, 6.383, 20.272], [5.528, 9.748, 22.676], [7.293, 5.641, 18.277], [3.479, 7.754, 18.404], [9.104, 9.536, 16.588], [8.992, 8.03, 20.095], [5.524, 2.748, 21.56], [2.026, 8.078, 23.817], [9.049, 1.826, 19.565], [7.594, 1.407, 17.526], [0.278, 3.714, 21.15], [9.032, 7.172, 22.01], [9.023, 9.742, 22.691], [2.484, 8.863, 16.979], [4.467, 8.936, 16.271], [8.79, 10.472, 14.746], [8.142, 7.091, 12.74], [8.95, 6.909, 18.488], [8.979, 2.592, 17.494], [3.004, 5.902, 14.797], [8.123, 4.177, 14.308], [7.864, 9.517, 12.418], [9.025, 5.778, 13.78], [6.513, 0.988, 15.26], [1.518, 3.384, 12.224], [0.194, 1.638, 17.447], [3.106, 4.006, 14.567], [2.112, 4.945, 18.35], [2.924, 7.387, 11.978], [7.052, 9.354, 16.594], [5.908, 6.137, 14.956], [2.014, 7.499, 15.58], [1.61, 6.142, 13.585], [8.572, 3.349, 12.773], [6.389, 4.582, 14.117], [2.393, 2.668, 13.71]]}, "structure_after_r2SCAN": {"cell_angstrom": [10.5, 10.5, 30.0], "elements": "Si O Si O O O O Si Si Si O Si Si O O O O O Si O O O Si Si O O Si O O Si Si O Si O O O O O Si O O Si O O O O O Si Si O O O O Si Si O O O O O O Si Si O O O O Si O Si O O O Hf Hf O Hf Hf O Hf Hf O O O O O O O O O Hf Hf Hf O O O O O O O Hf Hf Hf Hf O O O O Hf O O O Hf O O Hf O O O O O Hf O O O O O Hf O O O O Hf O Hf Hf Hf Hf O O O O O Hf O O Ti O Ti Ti Ti O O Sr O O O O Sr O Ti O O O O Ti", "tags": "1111100100001101100111010101011000010011100001010010110000011100101110112221112112112111112221111212111212121111121222121121221211121111121112211111111111111111111111", "positions_angstrom": [[6.52, 6.946, 10.116], [2.884, 1.006, 16.725], [1.812, 4.526, 11.008], [6.287, 1.784, 13.029], [7.271, 0.492, 10.228], [4.228, 0.771, 6.41], [3.615, 0.023, 8.764], [10.106, 6.22, 10.478], [8.544, 1.323, 6.526], [1.654, 8.799, 7.03], [7.317, 7.693, 6.507], [6.32, 3.353, 6.562], [5.792, 9.301, 17.302], [7.457, 3.177, 10.311], [10.498, 6.438, 8.951], [7.021, 6.304, 11.502], [6.996, 7.551, 13.96], [3.289, 8.769, 6.861], [4.272, 9.977, 7.379], [6.609, 8.542, 10.378], [1.316, 2.172, 14.896], [9.791, 8.458, 13.435], [1.027, 1.058, 6.241], [6.017, 3.009, 9.637], [3.034, 5.487, 8.427], [5.042, 2.153, 10.604], [7.544, 6.204, 7.15], [9.325, 7.432, 11.106], [8.376, 9.32, 8.39], [5.059, 1.453, 12.114], [8.799, 3.402, 11.154], [3.107, 3.1, 7.536], [0.102, 6.146, 7.371], [7.594, 2.522, 5.977], [7.888, 10.376, 6.11], [9.379, 4.8, 10.647], [9.104, 5.886, 6.843], [1.35, 9.315, 8.572], [0.117, 0.874, 11.07], [9.826, 10.315, 10.156], [1.091, 5.984, 11.118], [2.081, 4.222, 8.071], [1.308, 1.248, 7.847], [0.946, 4.78, 7.064], [2.177, 1.953, 5.463], [3.639, 1.732, 12.871], [8.712, 1.345, 8.17], [6.708, 9.875, 11.268], [7.343, 9.203, 7.11], [6.665, 4.953, 6.569], [9.906, 2.279, 10.778], [1.139, 9.95, 5.983], [5.221, 10.292, 11.772], [4.133, 5.443, 9.628], [8.544, 0.18, 9.294], [5.803, 9.532, 7.502], [6.145, 2.661, 8.04], [0.892, 7.412, 6.722], [7.179, 6.339, 8.728], [4.468, 6.743, 13.745], [1.534, 3.804, 9.56], [1.371, 1.379, 16.3], [2.012, 0.276, 8.958], [4.918, 3.121, 5.725], [3.368, 5.067, 11.019], [10.025, 1.533, 5.881], [1.65, 0.742, 10.479], [9.235, 9.974, 13.327], [5.352, 4.468, 9.462], [3.613, 2.255, 6.236], [4.841, 6.878, 9.92], [10.384, 0.395, 12.595], [2.18, 10.269, 22.673], [9.186, 8.598, 23.804], [0.447, 6.161, 22.195], [9.083, 4.801, 18.212], [9.195, 3.27, 21.6], [0.314, 7.069, 14.763], [9.195, 5.172, 22.701], [0.386, 6.303, 18.067], [5.539, 8.549, 20.146], [7.436, 7.353, 23.931], [4.055, 6.929, 20.281], [7.523, 1.707, 21.373], [5.684, 2.206, 23.378], [0.722, 10.359, 16.218], [7.353, 9.638, 20.258], [2.162, 10.341, 18.847], [9.63, 8.034, 16.023], [5.646, 2.148, 19.675], [3.927, 0.87, 23.21], [7.428, 0.87, 23.222], [5.683, 8.606, 23.797], [0.357, 1.703, 21.394], [3.923, 1.752, 21.428], [7.211, 6.28, 16.373], [5.505, 10.373, 18.555], [3.938, 9.792, 24.514], [6.056, 7.905, 18.189], [9.186, 2.202, 23.394], [2.087, 8.462, 19.95], [0.476, 0.977, 19.488], [3.843, 1.0, 19.542], [3.946, 6.165, 22.194], [4.455, 6.187, 16.236], [2.185, 2.206, 23.376], [7.372, 6.957, 20.296], [2.175, 7.699, 21.997], [4.047, 6.186, 18.268], [3.938, 4.251, 21.137], [9.268, 10.343, 18.633], [5.711, 5.171, 18.668], [2.192, 3.274, 21.572], [5.697, 5.178, 22.691], [1.111, 8.164, 18.052], [0.425, 0.868, 23.221], [5.677, 7.698, 21.991], [3.936, 7.351, 23.934], [0.392, 9.612, 20.465], [0.432, 9.788, 24.522], [3.916, 9.697, 20.552], [7.389, 1.076, 19.403], [7.426, 9.791, 24.522], [0.495, 5.701, 16.15], [2.196, 5.176, 22.692], [0.437, 7.347, 23.94], [7.452, 4.242, 21.115], [7.451, 6.162, 22.193], [2.186, 2.236, 19.69], [8.836, 3.37, 15.706], [0.476, 6.918, 20.234], [5.685, 10.271, 22.662], [7.422, 6.103, 18.36], [3.527, 8.2, 18.339], [9.232, 9.742, 16.608], [9.143, 8.55, 20.084], [5.681, 3.27, 21.545], [2.182, 8.601, 23.802], [9.223, 2.348, 19.527], [7.674, 2.002, 17.561], [0.434, 4.239, 21.144], [9.189, 7.695, 21.996], [9.18, 10.265, 22.676], [2.59, 9.301, 16.889], [4.592, 9.348, 16.253], [8.838, 10.628, 14.743], [8.246, 7.224, 12.704], [9.044, 7.469, 18.445], [9.155, 3.058, 17.575], [3.158, 6.171, 14.775], [8.402, 4.347, 14.249], [7.869, 9.651, 12.409], [9.241, 5.945, 13.698], [6.747, 1.469, 15.257], [1.517, 3.553, 12.236], [0.358, 2.065, 17.451], [3.228, 4.268, 14.5], [2.215, 5.525, 18.406], [3.204, 7.598, 11.922], [7.181, 9.798, 16.658], [6.072, 6.312, 15.006], [2.163, 7.88, 15.501], [1.822, 6.464, 13.517], [8.631, 3.364, 12.759], [6.638, 4.676, 14.335], [2.474, 2.911, 13.684]]}, "run_times": ["melt and quench of 2 cells with the learned potential PET-MAD, 64 runs (166 atoms): 2,059 to 6,243 s each on 4 vCPUs (AMD EPYC, Intel Xeon).", "r²SCAN relaxation, 128 runs (166 atoms): 95 to 902 s each on 16 vCPUs (AMD EPYC, Intel Xeon).", "HSE06 single point, 4 runs (166 atoms): 474 to 616 s each on 16 vCPUs (AMD EPYC)."]}